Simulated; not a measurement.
{"formula": "Zr5Al2Sb", "space_group": "I4/mcm", "property": "orbital make-up of the electronic states", "method": {"name": "r²SCAN, with Löwdin's projections of the states", "program": "our DFT code", "known_error": "In our tests on 61 crystals, our DFT code and VASP agreed within 0.05 eV on a centre and 1 point on a share nine times in ten, but another choice of orbitals often changes a share by 10 to 60% of itself, and typically moves a centre by 0.1 eV, or by 0.3 for an early metal's d and 0.7 for a metal's p."}, "notes": ["Our DFT code projects the states on free atoms' orbitals, made orthogonal by Löwdin's method, and our own script averages over energy, so counts and shares are approximate.", "A shell's centre is the mean energy of the middle 80% of its filled states, over all its element's atoms, and its marks are the means around their 10% and 90% points. Its count includes its share of the bonds, so a formally empty shell has one too.", "Energies are from the Fermi level, and states are counted down to −17 eV. A shell may have gaps between its marks, so its centre is a mean and needn't be a level. Weight in a distant band can pull a mark far out, and the centre too.", "Densities of states are of both spins, and are converged to about 5%, except beside narrow peaks and in dips. Those at the Fermi level are averaged over about 0.1 eV, so beside a steep edge they take in its tail.", "The rest of the states lies in shells that aren't named, such as most elements' outer s, or in no orbital, as between the atoms. Most metals' empty p shells aren't projected on, so their neighbours' counts and shares take in part of that weight.", "These states are calculated without spin–orbit coupling, which would split Sb 5p."], "values": {"filled_shells": {"Zr 4d": {"electrons_per_atom": 3.1, "centre_eV": -1.31, "lower_mark_eV": -4.2, "upper_mark_eV": -0.2}, "Al 3p": {"electrons_per_atom": 2.3, "centre_eV": -1.88, "lower_mark_eV": -4.7, "upper_mark_eV": -0.5}, "Sb 5s": {"electrons_per_atom": 1.4, "centre_eV": -10.15, "lower_mark_eV": -10.4, "upper_mark_eV": -8.4}, "Sb 5p": {"electrons_per_atom": 3.6, "centre_eV": -3.49, "lower_mark_eV": -4.6, "upper_mark_eV": -1.7}}, "states_at_the_fermi_level_per_eV_per_atom": 0.97, "mean_states_per_eV_per_atom_in_ranges_from_the_fermi_level": {"−1.5 to 0 eV": 1.14, "−0.3 to 0 eV": 1.33, "0 to 0.3 eV": 0.71, "0 to 1.5 eV": 0.52}, "shares_at_the_fermi_level_percent": {"Zr 4d": 85, "Al 3p": 8, "Sb 5p": 1, "the rest": 6}, "states_at_the_fermi_level_per_eV_per_atom_of_its_element": {"Zr 4d": 1.32, "Al 3p": 0.3, "Sb 5s": 0.013, "Sb 5p": 0.077}}, "structure": {"cell": {"a": 7.342, "c": 12.586}, "sites": [["Zr", "4c", 0, 0, 0], ["Zr", "16l", 0.1604, 0.6604, 0.1514], ["Al", "8h", 0.3684, 0.8684, 0], ["Sb", "4a", 0, 0, 0.25]], "relaxed_in": "r²SCAN", "starting_structure": "a calculated one from the Alexandria database"}, "ground_state": {"method": "r²SCAN", "program": "our DFT code", "energy_above_hull_meV_per_atom": 43, "magnetic_order": "none"}, "notes_on_the_results": {"notes": ["Within 1.5 eV of the Fermi level the density of states, per eV and atom and averaged over about 0.1 eV, is highest (1.75) at −0.40 eV. It stays above half of that from −0.62 to +0.03 eV. Within 1.5 eV of the Fermi level it is lowest (0.30) at +1.10 eV."]}, "run_times": {"this_property": ["Our DFT code, r²SCAN single point with density of states (16 atoms, 6×6×6 k-mesh, 11×11×11 k-mesh for the density of states): 31 s on 16 vCPUs (AMD EPYC)."]}}